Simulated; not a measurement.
{"formula": "BiO(IO3)", "space_group": "Pca2_1", "property": "relaxed structure and ground state", "method": {"name": "LAK", "program": "VASP 6.6.1", "in_general": "The crystal is relaxed with density functional theory in VASP, a plane-wave PAW code, using LAK, a meta-GGA functional, with spin. DFT starts from a learned potential's guess (PET-MAD or PET-OMat) where that lies near the starting structure, and from the starting structure too where the guess goes far. A few collinear magnetic orders are tried wherever a moment survives, and the relaxation keeps the starting symmetry unless such an order lowers it. All this is at 0 K, for perfectly ordered crystals, without zero-point energy, spin–orbit coupling, a Hubbard U or long-range dispersion forces. VASP gives the energies, forces and stresses, and our own optimiser moves the atoms and the cell, with the stress corrected for the finite cutoff.", "caveats": ["Spin–orbit coupling, which is left out, may narrow this gap. In our tests on 266 insulators with bismuth, pooled over methods from PBE and r²SCAN to hybrids and G₀W₀, it took 0.45 eV off the gap in the median, and up to 1.7."]}, "values": {"volume_Å3_per_atom": 15.8, "density_g_per_cm3": 7.0, "formation_energy_eV_per_atom": -0.859, "band_gap_eV": 3.17, "least_direct_gap_eV": 3.37, "magnetic_order": "none"}, "structure": {"cell": {"a": 5.771, "b": 11.234, "c": 5.85}, "sites": [["Bi", "4a", 0.0266, 0.1098, 0], ["I", "4a", 0.0008, 0.3661, 0.4677], ["O", "4a", 0.1262, 0.2237, 0.3705], ["O", "4a", 0.1515, 0.7056, 0.2034], ["O", "4a", 0.2273, 0.0062, 0.7213], ["O", "4a", 0.2584, 0.4334, 0.1196]], "relaxed_in": "LAK", "starting_structure": "a measured one from the Crystallography Open Database", "before_relaxation": {"space_group": "Pca2_1", "cell": {"a": 5.658, "b": 11.039, "c": 5.748}, "sites": [["Bi", "4a", 0.0209, 0.1104, 0], ["I", "4a", 0.0023, 0.3671, 0.4755], ["O", "4a", 0.1206, 0.2196, 0.3801], ["O", "4a", 0.152, 0.7021, 0.2179], ["O", "4a", 0.2336, 0.0032, 0.7279], ["O", "4a", 0.2474, 0.4328, 0.1276]]}}, "measured": ["Measured at an unlisted temperature: a = 5.658 Å, b = 11.039 Å and c = 5.748 Å (Nguyen et al., Journal of the American Chemical Society, 2011; COD 4106584). The relaxed volume is 5.6% larger. In the measured cell, the relaxed fractional coordinates put every atom within 0.07 Å of its measured place."], "notes_on_the_results": {"notes": ["Relaxed BiO(IO₃): space group Pca2_1, 24 atoms in the primitive cell, 15.80 Å³ per atom, 7.00 g/cm³", "Neighbours: Bi has 7 O at 2.25 to 2.89 Å [1 more O at 3.23 Å]. I has 3 O (1 at 1.81, 1 at 1.82 and 1 at 1.85 Å) [IO₃ trigonal pyramid]. O1 has 1 I at 1.85 Å and 2 Bi at 2.49 and 2.58 Å. O2 has 1 I at 1.82 Å and 1 Bi at 2.89 Å (I–O–Bi 127°). O3 has 4 Bi (3 at 2.25 to 2.35 and 1 at 2.71 Å). O4 has 1 I at 1.81 Å. The shortest Bi–Bi distance is 3.80 Å.", "The strongest bonds, judged by their lengths, form layers, and the shortest contact between those is I–O at 2.85 Å.", "Formation energy: −0.859 eV per atom, from rhombohedral Bi (space group R-3m), solid I₂ (space group Cmce) and O₂ molecules.", "Magnetism: no moments survive from a start with parallel spins.", "Band gap (LAK): 3.17 eV, indirect, from a point near k = (0.44, 0.5, 0) to the zone-boundary point k = (0, 0.5, 0). The least direct gap is 3.37 eV, at the zone-boundary point k = (0, 0.5, 0). Spin–orbit coupling, which is left out, may narrow this gap. In our tests on 266 insulators with bismuth, pooled over methods from PBE and r²SCAN to hybrids and G₀W₀, it took 0.45 eV off the gap in the median, and up to 1.7. Here k is in the reciprocal axes of the conventional cell."]}, "run_times": {"this_calculation": ["VASP, LAK single point (24 atoms, 18 k-points, spin-polarised, light settings): 14 min on 4 vCPUs (AMD EPYC).", "The learned potential PET-OMat, finite-difference Hessian to precondition DFT's relaxation, 2 runs (24 atoms): 9 to 13 s each on 4 vCPUs.", "VASP, LAK relaxation, 2 runs (24 atoms): 15 min (75 k-points, 3 steps) and 19 min (18 k-points, 9 steps) on 16 vCPUs (AMD EPYC).", "VASP, LAK single point with band energies (24 atoms, 24 k-points, bands at 102 k-points): 14 min on 16 vCPUs (Intel Xeon).", "Together these used 14 vCPU-hours."]}}